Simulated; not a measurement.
{"formula": "C7H5CuN5O3", "space_group": "P-1", "property": "Bader charges", "method": {"name": "r²SCAN+rVV10, with Bader's analysis of the density", "program": "our DFT code", "known_error": "In our tests on over 100 crystals, our DFT code's and VASP's mean charges of an element differed by 0.01 e in the median, and by about 0.3 e at most, in perchlorates, where our DFT code's match a calculation with all the electrons."}, "notes": ["Sites are numbered by element in the order of the structure's list, and are given only where an element's atoms differ by 0.05 e or more.", "A Bader charge is not an oxidation state: in a salt it's usually smaller, and in an alloy it also counts how the atoms share the space.", "Our own script averages the atoms' charges, and gives any maximum of the density on a bond between two like atoms of a non-metal or metalloid to those atoms.", "The remaining notes are on the crystal's structure and ground state.", "r²SCAN binds monovalent Cu in oxides too weakly against divalent Cu and the metal, by about 0.1 eV for each Cu atom in our test against measurement. So it makes Cu₂O unstable against CuO and Cu, though the real one is stable.", "Without a U, the gap in r²SCAN+rVV10 of a compound with moments on an open d shell can be several times too narrow.", "r²SCAN+rVV10 can choose the wrong magnetic order, or give one to a crystal that really has none."], "caution": "The crystal's structure or ground state is in some doubt; see the notes after the results.", "values": {"mean_charges_e": {"Cu": 1.24, "C": 1.09, "O": -1.23, "N": -1.39, "H": 0.35}, "charges_of_unlike_sites_e": {"C1": 1.78, "C2": 1.17, "C3": 1.81, "C4": 1.82, "C5": 0.54, "C6": 0.0, "C7": 0.54, "O1": -1.19, "O2": -1.26, "O3": -1.24, "N1": -1.52, "N2": -1.3, "N3": -1.4, "N4": -1.32, "N5": -1.4, "H1": 0.62, "H2": 0.15, "H3": 0.17, "H4": 0.14, "H5": 0.64}, "mean_basin_volumes_Å3": {"Cu": 11.0, "C": 8.1, "O": 16.6, "N": 15.9, "H": 4.0}}, "structure": {"cell": {"a": 6.432, "b": 7.985, "c": 9.587, "alpha": 88.99, "beta": 73.14, "gamma": 67.84}, "sites": [["Cu", "2i", 0.2417, 0.208, 0.2061], ["C", "2i", 0.1038, 0.9238, 0.6653], ["C", "2i", 0.1282, 0.9196, 0.319], ["C", "2i", 0.1415, 0.5791, 0.0844], ["C", "2i", 0.2887, 0.7772, 0.9631], ["C", "2i", 0.3423, 0.6342, 0.3585], ["C", "2i", 0.4498, 0.344, 0.7127], ["C", "2i", 0.4683, 0.1785, 0.7665], ["O", "2i", 0.0843, 0.78, 0.7172], ["O", "2i", 0.2588, 0.2809, 0.4237], ["O", "2i", 0.2883, 0.9443, 0.6037], ["N", "2i", 0.1173, 0.736, 0.0391], ["N", "2i", 0.1309, 0.7662, 0.3737], ["N", "2i", 0.1385, 0.4445, 0.1326], ["N", "2i", 0.3195, 0.9525, 0.25], ["N", "2i", 0.43, 0.8317, 0.8984], ["H", "2i", 0.1437, 0.2542, 0.5034], ["H", "2i", 0.2804, 0.4524, 0.7244], ["H", "2i", 0.3407, 0.5088, 0.4035], ["H", "2i", 0.3174, 0.1468, 0.8226], ["H", "2i", 0.4162, 0.1985, 0.4252]], "relaxed_in": "r²SCAN+rVV10", "starting_structure": "a measured one from the Crystallography Open Database"}, "ground_state": {"method": "r²SCAN+rVV10", "program": "our DFT code", "energy_above_hull_meV_per_atom": 256, "magnetic_order": "antiferromagnetic", "kind_of_order_is_decided_in_this_method": false}, "notes_on_the_results": {"notes": ["The remaining notes are on the crystal's structure and ground state.", "Its volume ends 7% smaller than in the measured structure from which it began. The calculation leaves out thermal and zero-point expansion.", "The magnetic order is undecided, since the lowest states are too close to rank with confidence.", "The gap depends on the order: in r²SCAN+rVV10 and on the same k-points, another state, with a net moment of 1.0 μB per formula unit, has a gap that is 0.12 eV narrower."]}, "run_times": {"this_property": ["Our DFT code, r²SCAN+rVV10 single point with Bader charges (42 atoms, 90 k-points, spin-polarised): 3.1 min on 16 vCPUs (Intel Xeon)."]}}